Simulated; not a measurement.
{"material": "amorphous SiO₂/largely crystalline HfO₂ with an oxide layer of 75% Sr and 25% Ta", "family": "dipole layers between amorphous silica and largely crystalline hafnia", "design": {"dopant": "Sr", "codopant": "Ta", "share": 25}, "added_cations_1e14_per_cm2": {"Sr": 5.44, "Ta": 1.81}, "method": "Learned potentials made this structure. NEP89 quenched the two films, and PET-MAD relaxed them, and then, with every mass set to 25 u, melted the middle of the stack at 5000 K, held it at 3200 K for 4.5 ps, cooled it to 1400 K in 9 ps and then to 100 K, and relaxed it. r²SCAN at 500 eV (PAW, Γ point, dipole correction) then relaxed it for up to 12 steps, towards 0.12 eV/Å. Atoms tagged 0 stayed where the potentials put them, and those tagged 2 moved as one body. The undoped stacks' and crystalline oxides' values were calculated beforehand in the DFT code, with the same PAW files. A threshold shift is the vacuum step of a blank, which is the same stack with a layer of HfO₂, less this stack's.", "check_against_measurements": "This method missed its check: for six elements, differences between mean shifts were 0.32 V off, where 0.25 was allowed and predicting no change gives 0.44. That supports a large change's direction, and not its size. The other quantities are unchecked. Measured with Sr alone, in other stacks: the most negative of five caps of unknown dose (Kirsch et al., Applied Physics Letters, 2008), whose shifts were 0.25 to 0.6 V in size (Sivasubramani et al., VLSI Symposium 2007).", "limits": "There is no silicon channel, gate metal or fixed charge, and the layer was put at the interface by hand. The potentials have no explicit long-range electrostatics. PET-MAD's energies favour large dipoles more than r²SCAN's do, so it probably exaggerates differences between layers. The slab's free faces can set its gap. The melt's height is fixed by an assumed volume for each oxide, which the added thickness mostly repeats.", "note": "This is one small glass. Its step scatters from glass to glass by 0.6 to 1.2 V, depending on the layer, so only the mean of many is a prediction. A state's shares are as the DFT code divides it among the atoms, and another division would give other shares.", "zero_of_the_shifts": "The blank only adds HfO₂ to HfO₂, which should shift nothing, yet its vacuum step lies 0.26 ± 0.05 V from that of the stack with no layer, for an unknown cause. So the zero of these shifts is unsure by about that much, and those from the blank were mostly more negative than the measured ones.", "threshold_shift_of_all_cells_V": {"mean": -0.908, "standard_error": 0.078, "cells": 128, "mean_from_the_stack_with_no_layer": -0.643}, "r2SCAN": {"vacuum_step_hafnia_less_silica_eV": 0.148, "slab_gap_eV": 3.555, "highest_filled_state_shares": {"O": 0.94, "Si": 0.0, "Hf": 0.04, "Sr": 0.02, "Ta": 0.0}, "lowest_empty_state_shares": {"O": 0.61, "Si": 0.16, "Hf": 0.01, "Sr": 0.23, "Ta": 0.0}, "threshold_shift_V": -1.499, "largest_force_left_eV_per_angstrom": 0.077, "dopants": {"Sr": {"effective_coordination_number": 5.07, "oxygen_bond_angstrom": 2.517, "share_of_its_oxygens_on_Si": 0.4, "share_of_its_oxygens_on_Hf": 0.44}, "Ta": {"effective_coordination_number": 4.15, "oxygen_bond_angstrom": 1.89, "share_of_its_oxygens_on_Si": 0.0, "share_of_its_oxygens_on_Hf": 0.56}}, "Si_O_Si_bridges": 46, "oxygens_on_one_Si": 4, "O_O_bonds": 0}, "structure_from_the_learned_potentials": {"cell_angstrom": [10.5, 10.5, 29.0], "elements": "O O O O Si O O Si O Si O Si O O O O O Si Si O O Si Si Si O Si O O O Si O O O Si Si O O O Si O Si O O Si O Si O O Si O O O O O Si O O O O O O Si O Si Si O O O Si O O Si O O Hf O O O O O Hf O Hf Hf O O O Hf Hf O Hf Hf O O Hf Hf O O O O O O O O O Hf O O Hf Hf O O O O O O O Hf O O O Hf Hf Hf O Hf Hf O O O Hf O O O Hf O O O Hf O Hf O Hf O O O O O O O Sr O O O Sr Sr Sr O Sr Ta Sr Ta O", "tags": "1110101011001110101010100111111101010000011100000000000110011100111100011122121222121121222221111111221212212122121121211121112222122112211121221111111111111111111", "positions_angstrom": [[0.792, 8.334, 12.056], [7.766, 8.44, 9.554], [9.566, 2.731, 11.955], [5.884, 2.443, 5.467], [9.953, 1.677, 10.756], [0.564, 1.267, 5.382], [7.067, 1.895, 12.038], [8.22, 1.629, 8.267], [8.522, 6.001, 9.475], [3.393, 5.441, 10.501], [4.979, 0.571, 7.232], [3.121, 4.092, 7.649], [6.35, 9.787, 11.475], [0.815, 9.896, 9.565], [9.862, 6.116, 11.704], [8.508, 2.124, 5.227], [10.454, 0.42, 11.694], [9.2, 8.319, 5.844], [1.301, 8.559, 8.93], [8.0, 7.351, 5.238], [5.748, 1.063, 9.732], [5.835, 0.018, 8.485], [7.463, 8.606, 11.156], [1.862, 1.843, 8.744], [3.276, 1.653, 5.598], [4.268, 7.796, 9.037], [8.603, 1.695, 9.839], [3.056, 4.968, 9.003], [7.713, 4.482, 11.559], [0.695, 6.904, 11.188], [8.031, 3.41, 14.036], [0.546, 7.27, 9.624], [7.012, 6.582, 7.515], [8.333, 5.891, 11.094], [3.934, 6.487, 6.136], [2.881, 8.48, 9.525], [9.583, 1.3, 7.463], [5.411, 6.386, 5.442], [4.66, 1.943, 6.416], [0.157, 7.94, 5.194], [6.974, 6.236, 5.914], [2.211, 2.169, 12.366], [3.093, 1.841, 9.847], [8.038, 3.162, 12.474], [1.915, 0.639, 7.652], [9.534, 1.0, 5.86], [1.792, 3.168, 7.781], [2.84, 7.321, 5.277], [8.152, 7.243, 8.475], [7.395, 0.229, 8.079], [2.162, 9.77, 5.391], [4.149, 7.168, 7.578], [7.429, 4.682, 5.595], [3.195, 5.057, 6.361], [1.643, 8.293, 5.774], [4.565, 1.397, 11.914], [4.504, 6.65, 10.214], [9.048, 9.944, 5.593], [7.467, 2.858, 7.509], [7.279, 7.045, 11.614], [3.89, 4.069, 11.28], [6.023, 0.904, 11.32], [4.41, 3.12, 7.506], [1.981, 0.748, 6.007], [3.402, 2.494, 11.381], [0.618, 2.112, 9.76], [5.311, 9.042, 8.922], [2.101, 6.059, 11.314], [7.337, 3.072, 5.9], [9.196, 7.953, 7.447], [1.437, 8.235, 7.371], [10.17, 9.512, 12.522], [6.15, 8.972, 14.514], [9.322, 8.67, 18.163], [2.225, 0.516, 23.377], [0.472, 6.915, 23.802], [6.126, 5.951, 14.858], [2.228, 9.763, 21.793], [7.51, 0.657, 20.067], [5.726, 9.77, 21.79], [9.224, 0.517, 23.375], [5.725, 7.243, 21.991], [9.241, 10.016, 19.688], [5.725, 0.52, 23.374], [3.976, 5.89, 19.864], [5.739, 6.204, 18.036], [5.725, 1.993, 21.984], [7.495, 2.091, 18.615], [7.476, 8.357, 22.273], [7.476, 4.474, 23.747], [5.725, 5.769, 23.378], [0.477, 3.102, 22.275], [3.976, 4.474, 23.75], [0.492, 3.394, 20.115], [7.505, 7.339, 18.515], [0.38, 1.979, 18.023], [0.274, 4.25, 15.391], [3.962, 8.616, 20.11], [4.097, 7.894, 16.365], [3.885, 3.368, 19.9], [0.475, 4.472, 23.747], [9.226, 7.238, 21.981], [3.056, 5.026, 15.308], [7.478, 6.917, 23.8], [7.538, 8.607, 20.141], [7.476, 3.107, 22.273], [2.225, 7.235, 21.987], [8.729, 9.059, 12.033], [3.974, 8.355, 22.277], [9.277, 4.712, 19.65], [7.476, 9.725, 23.748], [0.474, 9.722, 23.744], [7.48, 3.36, 20.168], [2.225, 1.986, 21.986], [4.07, 0.604, 19.835], [2.164, 8.794, 18.146], [3.973, 6.915, 23.805], [5.691, 4.798, 19.604], [9.226, 1.988, 21.986], [0.5, 5.929, 19.843], [2.312, 6.166, 18.068], [2.186, 4.712, 19.644], [3.975, 3.106, 22.275], [4.014, 7.432, 18.411], [7.458, 5.831, 19.91], [2.223, 10.113, 19.694], [2.225, 5.766, 23.379], [5.725, 4.521, 21.792], [3.974, 1.666, 23.801], [3.976, 9.724, 23.751], [4.207, 2.011, 18.235], [7.474, 1.667, 23.799], [9.223, 9.766, 21.79], [0.4, 0.669, 19.678], [5.774, 10.015, 19.698], [9.226, 4.515, 21.789], [0.475, 1.664, 23.805], [8.965, 0.812, 17.978], [0.468, 7.378, 18.394], [9.195, 6.109, 18.118], [9.225, 5.768, 23.373], [0.5, 1.152, 16.247], [0.476, 8.352, 22.273], [2.227, 4.514, 21.794], [2.313, 1.105, 18.227], [1.673, 3.758, 17.788], [3.973, 1.899, 16.287], [9.139, 3.358, 18.09], [5.808, 8.67, 18.226], [0.582, 6.834, 16.347], [8.935, 9.781, 15.987], [5.912, 0.882, 18.103], [5.867, 3.439, 18.042], [10.391, 9.879, 14.04], [2.437, 10.201, 11.305], [2.665, 10.267, 16.149], [0.42, 2.263, 14.08], [0.482, 8.653, 20.149], [8.634, 5.381, 15.662], [5.867, 7.614, 15.635], [5.062, 3.781, 15.186], [1.584, 5.166, 16.334], [7.628, 7.622, 16.446]]}, "structure_after_r2SCAN": {"cell_angstrom": [10.5, 10.5, 29.0], "elements": "O O O O Si O O Si O Si O Si O O O O O Si Si O O Si Si Si O Si O O O Si O O O Si Si O O O Si O Si O O Si O Si O O Si O O O O O Si O O O O O O Si O Si Si O O O Si O O Si O O Hf O O O O O Hf O Hf Hf O O O Hf Hf O Hf Hf O O Hf Hf O O O O O O O O O Hf O O Hf Hf O O O O O O O Hf O O O Hf Hf Hf O Hf Hf O O O Hf O O O Hf O O O Hf O Hf O Hf O O O O O O O Sr O O O Sr Sr Sr O Sr Ta Sr Ta O", "tags": "1110101011001110101010100111111101010000011100000000000110011100111100011122121222121121222221111111221212212122121121211121112222122112211121221111111111111111111", "positions_angstrom": [[0.81, 8.311, 12.006], [7.754, 8.434, 9.546], [9.618, 2.731, 11.928], [5.884, 2.443, 5.467], [9.961, 1.675, 10.733], [0.564, 1.267, 5.382], [7.114, 1.876, 12.036], [8.22, 1.629, 8.267], [8.524, 5.996, 9.465], [3.408, 5.424, 10.496], [4.979, 0.571, 7.232], [3.121, 4.092, 7.649], [6.372, 9.77, 11.488], [0.818, 9.878, 9.537], [9.87, 6.096, 11.69], [8.508, 2.124, 5.227], [10.426, 0.388, 11.616], [9.2, 8.319, 5.844], [1.308, 8.532, 8.932], [8.0, 7.351, 5.238], [5.772, 1.048, 9.741], [5.835, 0.018, 8.485], [7.468, 8.578, 11.158], [1.862, 1.843, 8.744], [3.276, 1.653, 5.598], [4.273, 7.787, 9.042], [8.605, 1.715, 9.827], [3.056, 4.974, 8.992], [7.742, 4.453, 11.558], [0.709, 6.873, 11.17], [8.133, 3.358, 14.033], [0.562, 7.231, 9.601], [7.012, 6.582, 7.515], [8.337, 5.871, 11.088], [3.934, 6.487, 6.136], [2.884, 8.458, 9.527], [9.583, 1.3, 7.463], [5.411, 6.386, 5.442], [4.66, 1.943, 6.416], [0.157, 7.94, 5.194], [6.974, 6.236, 5.914], [2.22, 2.078, 12.276], [3.117, 1.831, 9.81], [8.101, 3.136, 12.467], [1.915, 0.639, 7.652], [9.534, 1.0, 5.86], [1.792, 3.168, 7.781], [2.84, 7.321, 5.277], [8.152, 7.243, 8.475], [7.395, 0.229, 8.079], [2.162, 9.77, 5.391], [4.149, 7.168, 7.578], [7.429, 4.682, 5.595], [3.195, 5.057, 6.361], [1.643, 8.293, 5.774], [4.597, 1.386, 11.901], [4.518, 6.632, 10.204], [9.048, 9.944, 5.593], [7.467, 2.858, 7.509], [7.273, 7.017, 11.589], [3.904, 4.042, 11.243], [6.056, 0.89, 11.331], [4.41, 3.12, 7.506], [1.981, 0.748, 6.007], [3.435, 2.467, 11.35], [0.627, 2.117, 9.747], [5.306, 9.042, 8.911], [2.11, 6.025, 11.306], [7.337, 3.072, 5.9], [9.196, 7.953, 7.447], [1.437, 8.235, 7.371], [10.188, 9.491, 12.463], [6.828, 9.066, 14.638], [9.864, 8.55, 17.991], [2.791, 0.386, 23.178], [1.038, 6.785, 23.603], [6.623, 6.025, 14.705], [2.794, 9.633, 21.594], [8.061, 0.535, 19.883], [6.292, 9.64, 21.591], [9.79, 0.388, 23.176], [6.291, 7.113, 21.792], [9.807, 9.901, 19.511], [6.291, 0.39, 23.175], [4.523, 5.77, 19.669], [6.276, 6.08, 17.82], [6.291, 1.863, 21.785], [8.057, 1.971, 18.44], [8.042, 8.227, 22.074], [8.042, 4.345, 23.548], [6.291, 5.64, 23.179], [1.042, 2.973, 22.076], [4.542, 4.344, 23.551], [1.056, 3.261, 19.903], [8.08, 7.195, 18.357], [0.94, 1.875, 17.889], [0.75, 4.159, 15.192], [4.567, 8.484, 19.888], [4.576, 7.811, 16.186], [4.455, 3.249, 19.703], [1.041, 4.343, 23.548], [9.792, 7.108, 21.782], [3.562, 4.927, 15.09], [8.044, 6.787, 23.601], [8.071, 8.486, 19.941], [8.042, 2.977, 22.074], [2.791, 7.106, 21.788], [8.758, 8.999, 11.997], [4.54, 8.225, 22.078], [9.838, 4.579, 19.471], [8.041, 9.595, 23.549], [1.04, 9.592, 23.545], [8.04, 3.243, 19.974], [2.791, 1.856, 21.787], [4.66, 0.462, 19.642], [2.715, 8.678, 17.971], [4.539, 6.786, 23.606], [6.235, 4.679, 19.421], [9.792, 1.859, 21.787], [1.07, 5.808, 19.654], [2.862, 6.038, 17.862], [2.738, 4.592, 19.452], [4.54, 2.976, 22.076], [4.526, 7.304, 18.216], [7.998, 5.703, 19.73], [2.783, 9.996, 19.517], [2.791, 5.636, 23.18], [6.29, 4.391, 21.593], [4.54, 1.536, 23.602], [4.542, 9.594, 23.552], [4.788, 1.878, 18.077], [8.04, 1.537, 23.6], [9.789, 9.636, 21.591], [0.963, 0.545, 19.519], [6.35, 9.865, 19.478], [9.792, 4.386, 21.59], [1.041, 1.534, 23.606], [9.538, 0.708, 17.818], [1.018, 7.266, 18.21], [9.756, 5.983, 17.961], [9.791, 5.639, 23.174], [1.088, 1.089, 16.099], [1.042, 8.222, 22.074], [2.793, 4.385, 21.595], [2.876, 1.004, 18.083], [2.207, 3.65, 17.589], [4.542, 1.826, 16.144], [9.696, 3.246, 17.905], [6.402, 8.544, 17.912], [1.112, 6.703, 16.16], [9.085, 9.704, 15.894], [6.5, 0.744, 17.893], [6.428, 3.327, 17.847], [10.48, 9.901, 13.947], [2.428, 10.2, 11.287], [3.175, 10.247, 16.002], [0.544, 2.118, 14.041], [1.044, 8.53, 19.951], [9.186, 5.354, 15.525], [6.41, 7.61, 15.624], [5.674, 3.81, 15.242], [2.106, 5.038, 16.131], [8.233, 7.447, 16.308]]}, "run_times": ["melt and quench of 2 cells with the learned potential PET-MAD, 64 runs (163 atoms): 2,571 to 5,003 s each on 4 vCPUs (AMD EPYC, Intel Xeon).", "r²SCAN relaxation, 128 runs (163 atoms): 130 to 856 s each on 16 vCPUs (AMD EPYC, Intel Xeon).", "HSE06 single point, 4 runs (163 atoms): 419 to 709 s each on 16 vCPUs (AMD EPYC, Intel Xeon)."]}